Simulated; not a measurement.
{"formula": "Mn8Si2B3", "space_group": "Pmmn", "property": "Bader charges", "method": {"name": "r²SCAN, with Bader's analysis of the density", "program": "our DFT code", "known_error": "In our tests on over 100 crystals, our DFT code's and VASP's mean charges of an element differed by 0.01 e in the median, and by about 0.3 e at most, in perchlorates, where our DFT code's match a calculation with all the electrons."}, "notes": ["Sites are numbered by element in the order of the structure's list, and are given only where an element's atoms differ by 0.05 e or more.", "A Bader charge is not an oxidation state: in a salt it's usually smaller, and in an alloy it also counts how the atoms share the space.", "Our own script averages the atoms' charges, and gives any maximum of the density on a bond between two like atoms of a non-metal or metalloid to those atoms.", "Electrons between the atoms, as in an electride, count as an atom's unless the density has a maximum there.", "The remaining notes are on the crystal's structure and ground state.", "r²SCAN can give a metal moments that are too large, or that the real one lacks, and can choose the wrong order.", "r²SCAN's large moments on Mn made several metals' volumes over 5% too large in our tests."], "caution": "The crystal's structure or ground state is in some doubt; see the notes after the results.", "values": {"mean_charges_e": {"Mn": 0.49, "Si": -0.69, "B": -0.85}, "charges_of_unlike_sites_e": {"Mn1": 0.47, "Mn2": 0.25, "Mn3": 0.61, "Mn4": 0.59, "Mn5": 0.41, "B1": -1.02, "B2": -0.77}, "mean_basin_volumes_Å3": {"Mn": 10.5, "Si": 15.3, "B": 8.8}}, "structure": {"origin_choice": 2, "cell": {"a": 3.014, "b": 15.229, "c": 6.136}, "sites": [["Mn", "2a", 0.25, 0.25, 0.0573], ["Mn", "2b", 0.25, 0.75, 0.2974], ["Mn", "4e", 0.25, 0.0302, 0.19], ["Mn", "4e", 0.25, 0.1086, 0.6459], ["Mn", "4e", 0.25, 0.664, 0.6538], ["Si", "4e", 0.25, 0.6252, 0.0384], ["B", "2a", 0.25, 0.25, 0.4732], ["B", "4e", 0.25, 0.5278, 0.5363]], "relaxed_in": "r²SCAN", "starting_structure": "a calculated one from the Open Quantum Materials Database"}, "ground_state": {"method": "r²SCAN", "program": "our DFT code", "energy_above_hull_meV_per_atom": 65, "magnetic_order": "antiferromagnetic", "kind_of_order_is_decided_in_this_method": false}, "notes_on_the_results": {"notes": ["The remaining notes are on the crystal's structure and ground state.", "The magnetic order is undecided, since the lowest states are too close to rank with confidence."]}, "run_times": {"this_property": ["Our DFT code, r²SCAN single point with Bader charges (52 atoms, 168 k-points, spin-polarised): 3.1 min on 16 vCPUs (AMD EPYC)."]}}